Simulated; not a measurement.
{"formula": "Yb2Au3Sn2", "space_group": "R-3m", "property": "Mössbauer parameters", "of": {"nucleus": "119Sn"}, "method": {"name": "r²SCAN", "program": "dft", "known_error": "In our tests its isomer shifts missed 27 measured ones by 0.12 mm/s on average, and its splittings were typically a quarter off, and too large for tin(II)."}, "notes": ["The parameters are for atoms at rest. Velocities are for the γ ray of 23.87 keV. The splitting has the sign of eQVzz, for the excited level's tabulated quadrupole moment Q of −132 mb (Stone, IAEA, INDC(NDS)-0833, 2021). A site's number counts its element's sites in the structure's order.", "The isomer shift is against CaSnO₃ or SnO₂, from the density at the nucleus by a straight line that is fitted to the measured shifts of 27 sites. How well it ranks similar crystals hasn't been tested.", "Spin–orbit coupling is left out, which can move the gradients at and beside Yb, Au and Sn. In our tests it moved some heavy elements' by next to nothing, and Bi's in Bi₂Se₃ by over half.", "The remaining notes are on the crystal's structure and ground state.", "r²SCAN binds trivalent Yb too weakly, by about 0.6 eV for each Yb atom beyond its usual error, and divalent YbCl₂ by 0.4, in our tests against measurement. It also puts Yb's filled 4f levels too high, which narrows the gap of a compound of divalent Yb or closes it."], "caution": "The crystal's structure or ground state is in some doubt; see the notes after the results.", "structure": {"cell": {"a": 4.784, "c": 47.297}, "sites": [["Yb", "3a", 0, 0, 0], ["Yb", "3b", 0, 0, 0.5], ["Yb", "6c", 0, 0, 0.0776], ["Au", "6c", 0, 0, 0.1431], ["Au", "6c", 0, 0, 0.2986], ["Au", "6c", 0, 0, 0.4344], ["Sn", "6c", 0, 0, 0.2088], ["Sn", "6c", 0, 0, 0.3738]], "relaxed_in": "r²SCAN", "starting_structure": "a measured one from the Crystallography Open Database"}, "values": {"sites": {"Sn1": {"isomer_shift_mm_per_s": 1.94, "quadrupole_splitting_mm_per_s": -0.29, "Vzz_1e21_V_per_m2": 3.54, "asymmetry": 0, "Vzz_axis": "along c (towards a neighbouring Au)"}, "Sn2": {"isomer_shift_mm_per_s": 1.74, "quadrupole_splitting_mm_per_s": -0.71, "Vzz_1e21_V_per_m2": 8.54, "asymmetry": 0, "Vzz_axis": "along c (towards a neighbouring Au)"}}, "mean_isomer_shift_mm_per_s": 1.84}, "ground_state": {"method": "r²SCAN", "program": "dft", "energy_above_hull_meV_per_atom": 0, "magnetic_order": "none"}, "notes_on_the_results": {"notes": ["By Löwdin's projections, Sn1's valence shell holds 1.37 s and 2.91 p electrons, of which the p orbital along the axis of Vzz holds 0.94 electrons, and the two across it 0.99 each on average; Sn2's valence shell holds 1.29 s and 3.08 p electrons, of which the p orbital along the axis of Vzz holds 0.97 electrons, and the two across it 1.05 each on average. These counts move charge from anions to cations, so they compare only between sites with like neighbours, and to about 0.03 electron. In our tests an imbalance of under 0.2 electron followed the gradient poorly. In a few test crystals an s electron was worth about +3.6 mm/s of shift, and a p electron −0.4.", "The remaining notes are on the crystal's structure and ground state.", "Spin–orbit coupling takes the ground state's density of states at the Fermi level from 0.60 to 2.70 per eV per atom. So large a change may come from a sharp peak, and is then unreliable."]}, "run_times": {"this_property": ["r²SCAN single point with electric field gradients, 2 runs (14 atoms): 29 s (392 k-points) and 39 s (675 k-points) on 16 vCPUs (AMD EPYC).", "r²SCAN single point (14 atoms, 392 k-points): 35 s on 16 vCPUs (AMD EPYC).", "Together these used 27 vCPU-minutes."]}}